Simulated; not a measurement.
{"material": "amorphous La₀.₈Ta₀.₂O₁.₇ on Si", "family": "amorphous insulators on silicon, germanium and other cubic channels", "design": {"channel": "Si", "host": "La", "guest": "Ta", "share": 0.2, "nitrogen": 0}, "what": "one periodic stack of amorphous La₀.₈Ta₀.₂O₁.₇ and Si(001), with two interfaces", "formula": "La32Ta8O84Si88", "method": "A stack is periodic, with two abrupt interfaces on Si(001), and has no native oxide, interlayer, hydrogen or fixed charge. The insulator has just enough extra anions to take the electrons of the faces' cut bonds. The insulator was melted and quenched between the faces by the learned potential PET-MAD, with every mass set to 25 u, under restraints that keep the channel whole, its back bonds free of anions, the anions apart and the film unpolarised. Then r²SCAN relaxed it for up to about eight steps at one k-point, with the channel's inner planes held, and lined up the two sides by the potentials at their atoms. The insulator's edges are medians over 6 cells of the glass alone, which PET-MAD quenched and r²SCAN relaxed. They are from PBE0 with 1/ε∞ of exact exchange, in one snapshot of PET-MAD's zero-point and 300 K vibrations. The channel's edges are HSE06's at r²SCAN's lattice, with the valence edge raised as spin–orbit coupling raises r²SCAN's. The code is our DFT code, but for the channel's lattice and spin–orbit shift and the glass's ε∞, which are VASP's.", "check_against_measurements": {"summary": "This method failed its check, against internal photoemission from one group on 12 channels and photoemission from seven groups on silicon. Between channels, a change in the insulator's conduction edge over the channel's valence edge was 0.68 eV off (root mean square), where 0.5 was allowed and predicting no change gives 0.70. A change of insulator was 0.69 eV off for electrons, against 0.64, and 0.87 for holes, against 0.92. Without silica, both were about twice as far off as predicting no change. Against internal photoemission, the conduction edges of insulators other than silica lay 0.5 eV too low on silicon, on average, and 0.5 eV too high on germanium. Barriers for holes were 0.7 eV too high on average, and Al₂O₃'s and HfO₂'s on silicon 0.9 to 2.3 eV too high. Nine of the alloy channels weren't compared, SiGe among them. The channel's gap, which the barrier for electrons subtracts, is unchecked, as are the density, the permittivity and the bonds.", "properties": {}}, "caveats": ["The potential feels no long-range field, and it sets where the ions near the interface end up, and so the interface's dipole. Melting eight pairs again in r²SCAN moved their mean barriers by up to 0.7 eV, and the standard errors leave that out.", "A stack has a gap if r²SCAN gives it over 0.3 eV at its one k-point. The others are averaged in, and the mean is unsound if they are the majority.", "By our own rule, a cell is partly crystallised if its cations' strongest Bragg peak is over half a perfect crystal's. Glassy ones have 0.15 to 0.4 of it, and some lie between.", "The hybrid's gaps of these glasses can miss those of real films by about 2 eV either way. Silica's is 9.9 eV against a measured 8.9 (Afanas'ev and Stesmans, 2000)."], "against_photoemission": "This very pair wasn't compared. In the check's AlLaO₃ on Si, the insulator's conduction edge over the channel's valence edge is within 0.1 eV of one group's measured value, and the barrier for holes is 0.36 eV above what follows from that group's gap of the insulator. In the check's LaLuO₃ on Si, the insulator's conduction edge over the channel's valence edge is 0.12 eV below one group's measured value, and the barrier for holes is 0.21 eV above what follows from that group's gap of the insulator. In the check's LaScO₃ on Si, the insulator's conduction edge over the channel's valence edge is 0.18 eV below one group's measured value, and the barrier for holes is within 0.1 eV of what follows from that group's gap of the insulator. This design may miss by another amount.", "this_stack": {"electron_barrier_ev": 1.85, "hole_barrier_ev": 2.52, "r2scan_gap_at_one_k_point_ev": 1.267}, "mean_of_all_stacks": {"electron_barrier_ev": 2.065, "hole_barrier_ev": 2.306, "percent_with_a_gap": 90.0}, "partly_crystallised": false, "strongest_bragg_peak_of_the_cations": 0.226, "mean_atom_of_the_channel_faces": {"bonds_to_insulator_anions": 2.0, "bonds_to_insulator_cations": 0.0, "bonds_along_the_face": 0.0, "share_with_under_four_bonds": 0.0}, "largest_force_left_ev_angstrom": 0.331, "quench_ps": 13.8, "structure_from_learned_potential": {"lattice_angstrom": [[10.88, 0.0, 0.0], [0.0, 10.88, 0.0], [0.0, 0.0, 32.844]], "sites_fractional": [["Si", 0.9941, 0.9722, 0.4189], ["Si", 0.2762, 0.2791, 0.411], ["Si", 0.9697, 0.4839, 0.4132], ["Si", 0.2725, 0.7626, 0.4166], ["Si", 0.4855, 0.9743, 0.413], ["Si", 0.7661, 0.2758, 0.4158], ["Si", 0.4886, 0.487, 0.4114], ["Si", 0.774, 0.7727, 0.4117], ["Si", 0.1223, 0.3796, 0.3731], ["Si", 0.3785, 0.1237, 0.3732], ["Si", 0.1283, 0.8692, 0.3741], ["Si", 0.3776, 0.6277, 0.3725], ["Si", 0.6287, 0.3754, 0.3718], ["Si", 0.8814, 0.1251, 0.3791], ["Si", 0.6304, 0.8772, 0.3719], ["Si", 0.8726, 0.6258, 0.3708], ["Si", 0.0003, 0.247, 0.3331], ["Si", 0.2484, 0.0003, 0.3321], ["Si", 0.0027, 0.7494, 0.3312], ["Si", 0.249, 0.5036, 0.3315], ["Si", 0.5021, 0.2495, 0.3313], ["Si", 0.7553, 0.0074, 0.3328], ["Si", 0.5031, 0.7513, 0.3312], ["Si", 0.7481, 0.5016, 0.3301], ["Si", 0.125, 0.125, 0.2898], ["Si", 0.375, 0.375, 0.2898], ["Si", 0.125, 0.625, 0.2898], ["Si", 0.375, 0.875, 0.2898], ["Si", 0.625, 0.125, 0.2898], ["Si", 0.875, 0.375, 0.2898], ["Si", 0.625, 0.625, 0.2898], ["Si", 0.875, 0.875, 0.2898], ["Si", 0.0, 0.0, 0.2484], ["Si", 0.25, 0.25, 0.2484], ["Si", 0.0, 0.5, 0.2484], ["Si", 0.25, 0.75, 0.2484], ["Si", 0.5, 0.0, 0.2484], ["Si", 0.75, 0.25, 0.2484], ["Si", 0.5, 0.5, 0.2484], ["Si", 0.75, 0.75, 0.2484], ["Si", 0.125, 0.375, 0.207], ["Si", 0.375, 0.125, 0.207], ["Si", 0.125, 0.875, 0.207], ["Si", 0.375, 0.625, 0.207], ["Si", 0.625, 0.375, 0.207], ["Si", 0.875, 0.125, 0.207], ["Si", 0.625, 0.875, 0.207], ["Si", 0.875, 0.625, 0.207], ["Si", 0.0, 0.25, 0.1656], ["Si", 0.25, 0.0, 0.1656], ["Si", 0.0, 0.75, 0.1656], ["Si", 0.25, 0.5, 0.1656], ["Si", 0.5, 0.25, 0.1656], ["Si", 0.75, 0.0, 0.1656], ["Si", 0.5, 0.75, 0.1656], ["Si", 0.75, 0.5, 0.1656], ["Si", 0.125, 0.125, 0.1242], ["Si", 0.375, 0.375, 0.1242], ["Si", 0.125, 0.625, 0.1242], ["Si", 0.375, 0.875, 0.1242], ["Si", 0.625, 0.125, 0.1242], ["Si", 0.875, 0.375, 0.1242], ["Si", 0.625, 0.625, 0.1242], ["Si", 0.875, 0.875, 0.1242], ["Si", 0.0067, 0.9932, 0.0824], ["Si", 0.2549, 0.2459, 0.0815], ["Si", 0.0055, 0.4968, 0.0832], ["Si", 0.2518, 0.7481, 0.0831], ["Si", 0.5039, 0.9958, 0.0815], ["Si", 0.7491, 0.2508, 0.0839], ["Si", 0.4999, 0.5009, 0.0815], ["Si", 0.7528, 0.7479, 0.081], ["Si", 0.1328, 0.3742, 0.0409], ["Si", 0.3781, 0.1189, 0.0388], ["Si", 0.1375, 0.8731, 0.039], ["Si", 0.3728, 0.6257, 0.0402], ["Si", 0.6307, 0.379, 0.0405], ["Si", 0.8743, 0.1191, 0.0456], ["Si", 0.6276, 0.8691, 0.038], ["Si", 0.8882, 0.6257, 0.041], ["Si", 0.9853, 0.2564, 0.007], ["Si", 0.2795, 0.9729, 0.9938], ["Si", 0.0335, 0.7287, 0.9985], ["Si", 0.2352, 0.5165, 0.9968], ["Si", 0.5253, 0.2308, 0.0015], ["Si", 0.7406, 0.0181, 0.0006], ["Si", 0.4817, 0.7608, 0.997], ["Si", 0.7879, 0.4781, 0.0015], ["La", 0.7294, 0.1372, 0.6233], ["Ta", 0.1002, 0.8082, 0.8258], ["O", 0.0834, 0.3959, 0.6511], ["O", 0.6166, 0.9809, 0.8578], ["La", 0.1351, 0.4844, 0.5851], ["La", 0.3893, 0.9442, 0.8473], ["O", 0.1167, 0.6764, 0.5507], ["O", 0.6301, 0.1227, 0.9902], ["O", 0.6802, 0.6537, 0.6214], ["O", 0.6378, 0.4556, 0.5204], ["La", 0.6182, 0.1073, 0.9132], ["O", 0.479, 0.4478, 0.6184], ["O", 0.9786, 0.7897, 0.9572], ["O", 0.671, 0.2313, 0.564], ["O", 0.7935, 0.9933, 0.9549], ["O", 0.8656, 0.1674, 0.5153], ["O", 0.3698, 0.8788, 0.426], ["O", 0.1091, 0.0005, 0.8346], ["O", 0.8845, 0.3634, 0.9916], ["Ta", 0.0196, 0.1514, 0.8351], ["O", 0.4073, 0.1489, 0.5301], ["O", 0.8685, 0.0763, 0.8699], ["O", 0.8598, 0.2498, 0.6625], ["O", 0.2067, 0.4377, 0.7636], ["La", 0.4609, 0.2905, 0.6735], ["O", 0.2416, 0.01, 0.6314], ["O", 0.5182, 0.026, 0.4579], ["La", 0.3606, 0.3472, 0.8083], ["La", 0.8574, 0.6734, 0.9085], ["La", 0.6283, 0.4773, 0.7473], ["La", 0.3824, 0.7271, 0.7556], ["O", 0.2246, 0.2435, 0.4561], ["O", 0.2493, 0.3802, 0.8668], ["La", 0.7203, 0.2565, 0.8241], ["O", 0.4925, 0.9142, 0.7353], ["La", 0.2724, 0.2385, 0.9222], ["O", 0.3951, 0.0978, 0.7895], ["La", 0.0044, 0.9946, 0.9242], ["O", 0.9108, 0.8649, 0.5375], ["O", 0.673, 0.6087, 0.8787], ["O", 0.2409, 0.816, 0.7036], ["O", 0.0656, 0.9864, 0.4626], ["O", 0.2175, 0.802, 0.8721], ["Ta", 0.3235, 0.0737, 0.5823], ["La", 0.0127, 0.0505, 0.5416], ["O", 0.4117, 0.1268, 0.8859], ["O", 0.0229, 0.5521, 0.4531], ["O", 0.131, 0.2291, 0.7989], ["O", 0.9942, 0.5257, 0.8978], ["La", 0.8738, 0.4785, 0.6619], ["O", 0.1147, 0.6317, 0.8234], ["O", 0.2289, 0.7106, 0.4606], ["O", 0.7618, 0.5204, 0.9547], ["O", 0.9077, 0.0949, 0.7918], ["O", 0.0233, 0.1979, 0.9635], ["La", 0.8308, 0.1563, 0.728], ["La", 0.9144, 0.335, 0.9133], ["O", 0.2427, 0.8596, 0.7911], ["La", 0.1922, 0.0593, 0.7528], ["O", 0.4461, 0.5443, 0.7844], ["O", 0.9244, 0.3149, 0.8402], ["O", 0.5831, 0.4092, 0.8246], ["La", 0.2108, 0.4694, 0.4819], ["La", 0.0701, 0.1504, 0.6468], ["O", 0.7142, 0.7196, 0.4527], ["O", 0.172, 0.1752, 0.5783], ["O", 0.2183, 0.0268, 0.9527], ["La", 0.8499, 0.3839, 0.5303], ["O", 0.3688, 0.1029, 0.7054], ["La", 0.0104, 0.7429, 0.4923], ["O", 0.5323, 0.6788, 0.9602], ["La", 0.349, 0.7509, 0.5567], ["La", 0.5534, 0.4901, 0.9285], ["O", 0.0164, 0.0132, 0.7037], ["La", 0.7877, 0.9274, 0.8219], ["Ta", 0.5128, 0.0858, 0.7446], ["O", 0.8689, 0.3814, 0.4306], ["O", 0.9131, 0.0589, 0.606], ["Ta", 0.5599, 0.6032, 0.8327], ["O", 0.4877, 0.7609, 0.822], ["O", 0.8062, 0.3464, 0.7615], ["O", 0.3871, 0.8715, 0.9808], ["O", 0.6435, 0.455, 0.6758], ["O", 0.5156, 0.6589, 0.6989], ["O", 0.6246, 0.1168, 0.6906], ["O", 0.6684, 0.0817, 0.7742], ["La", 0.2191, 0.5829, 0.8905], ["O", 0.4129, 0.6964, 0.622], ["O", 0.4335, 0.9329, 0.5891], ["Ta", 0.6479, 0.6144, 0.4965], ["O", 0.3181, 0.4983, 0.54], ["O", 0.9493, 0.8213, 0.8632], ["O", 0.0663, 0.4026, 0.5265], ["O", 0.6911, 0.6248, 0.794], ["O", 0.289, 0.4624, 0.954], ["O", 0.9092, 0.4919, 0.5914], ["Ta", 0.5405, 0.5922, 0.6461], ["La", 0.0338, 0.7943, 0.7075], ["O", 0.3773, 0.3883, 0.4249], ["O", 0.1322, 0.6218, 0.9818], ["O", 0.9448, 0.6926, 0.6523], ["O", 0.5385, 0.548, 0.4529], ["O", 0.0809, 0.1834, 0.8896], ["O", 0.8143, 0.6194, 0.5184], ["O", 0.1358, 0.2437, 0.7125], ["O", 0.6918, 0.2335, 0.4556], ["O", 0.0194, 0.519, 0.7205], ["O", 0.2417, 0.9569, 0.5383], ["La", 0.2972, 0.0516, 0.4788], ["O", 0.8848, 0.8662, 0.4291], ["La", 0.6698, 0.1014, 0.5061], ["La", 0.3958, 0.8974, 0.6645], ["La", 0.0156, 0.4583, 0.7948], ["O", 0.5123, 0.2796, 0.7454], ["O", 0.7085, 0.2918, 0.8972], ["O", 0.4334, 0.5559, 0.8744], ["Ta", 0.1607, 0.413, 0.7067], ["La", 0.8636, 0.7146, 0.5879], ["O", 0.4308, 0.188, 0.6105], ["La", 0.4802, 0.3496, 0.5571], ["O", 0.9892, 0.8227, 0.7787], ["O", 0.5467, 0.7138, 0.526], ["O", 0.3156, 0.4472, 0.6864], ["O", 0.4849, 0.2758, 0.9561]]}, "structure_after_r2scan": {"lattice_angstrom": [[10.88, 0.0, 0.0], [0.0, 10.88, 0.0], [0.0, 0.0, 32.844]], "sites_fractional": [["Si", 0.989, 0.9701, 0.4187], ["Si", 0.2721, 0.2779, 0.4103], ["Si", 0.9682, 0.4849, 0.4129], ["Si", 0.2695, 0.7625, 0.417], ["Si", 0.481, 0.9752, 0.4131], ["Si", 0.7639, 0.2776, 0.416], ["Si", 0.4836, 0.4858, 0.4112], ["Si", 0.768, 0.7721, 0.4116], ["Si", 0.1208, 0.3801, 0.3726], ["Si", 0.3759, 0.1232, 0.3728], ["Si", 0.1252, 0.8684, 0.3743], ["Si", 0.3749, 0.628, 0.3726], ["Si", 0.6265, 0.3757, 0.372], ["Si", 0.8788, 0.1251, 0.3796], ["Si", 0.6273, 0.8789, 0.3718], ["Si", 0.8693, 0.6257, 0.3709], ["Si", 0.9988, 0.2464, 0.3329], ["Si", 0.2468, 0.9985, 0.3319], ["Si", 0.0009, 0.7483, 0.331], ["Si", 0.2485, 0.5033, 0.3311], ["Si", 0.5012, 0.249, 0.3312], ["Si", 0.7545, 0.0073, 0.3326], ["Si", 0.5017, 0.7507, 0.3311], ["Si", 0.7467, 0.5005, 0.3299], ["Si", 0.125, 0.125, 0.2898], ["Si", 0.375, 0.375, 0.2898], ["Si", 0.125, 0.625, 0.2898], ["Si", 0.375, 0.875, 0.2898], ["Si", 0.625, 0.125, 0.2898], ["Si", 0.875, 0.375, 0.2898], ["Si", 0.625, 0.625, 0.2898], ["Si", 0.875, 0.875, 0.2898], ["Si", 0.0, 0.0, 0.2484], ["Si", 0.25, 0.25, 0.2484], ["Si", 0.0, 0.5, 0.2484], ["Si", 0.25, 0.75, 0.2484], ["Si", 0.5, 0.0, 0.2484], ["Si", 0.75, 0.25, 0.2484], ["Si", 0.5, 0.5, 0.2484], ["Si", 0.75, 0.75, 0.2484], ["Si", 0.125, 0.375, 0.207], ["Si", 0.375, 0.125, 0.207], ["Si", 0.125, 0.875, 0.207], ["Si", 0.375, 0.625, 0.207], ["Si", 0.625, 0.375, 0.207], ["Si", 0.875, 0.125, 0.207], ["Si", 0.625, 0.875, 0.207], ["Si", 0.875, 0.625, 0.207], ["Si", 0.0, 0.25, 0.1656], ["Si", 0.25, 0.0, 0.1656], ["Si", 0.0, 0.75, 0.1656], ["Si", 0.25, 0.5, 0.1656], ["Si", 0.5, 0.25, 0.1656], ["Si", 0.75, 0.0, 0.1656], ["Si", 0.5, 0.75, 0.1656], ["Si", 0.75, 0.5, 0.1656], ["Si", 0.125, 0.125, 0.1242], ["Si", 0.375, 0.375, 0.1242], ["Si", 0.125, 0.625, 0.1242], ["Si", 0.375, 0.875, 0.1242], ["Si", 0.625, 0.125, 0.1242], ["Si", 0.875, 0.375, 0.1242], ["Si", 0.625, 0.625, 0.1242], ["Si", 0.875, 0.875, 0.1242], ["Si", 0.0055, 0.9941, 0.0826], ["Si", 0.2543, 0.2461, 0.0819], ["Si", 0.0028, 0.4992, 0.0835], ["Si", 0.2525, 0.7471, 0.0836], ["Si", 0.5032, 0.9961, 0.0815], ["Si", 0.7517, 0.2475, 0.0839], ["Si", 0.5004, 0.4997, 0.0823], ["Si", 0.7521, 0.7483, 0.0811], ["Si", 0.1325, 0.3783, 0.0426], ["Si", 0.3735, 0.1161, 0.0388], ["Si", 0.1333, 0.8703, 0.0406], ["Si", 0.3764, 0.626, 0.0412], ["Si", 0.6266, 0.3725, 0.0421], ["Si", 0.8785, 0.12, 0.0437], ["Si", 0.628, 0.8706, 0.0381], ["Si", 0.8824, 0.6233, 0.0403], ["Si", 0.9898, 0.2638, 0.0065], ["Si", 0.2728, 0.9666, 0.995], ["Si", 0.0309, 0.7272, 0.9993], ["Si", 0.2367, 0.5191, 0.9991], ["Si", 0.5224, 0.2262, 0.002], ["Si", 0.7412, 0.0183, 0.9999], ["Si", 0.4828, 0.7606, 0.9973], ["Si", 0.7781, 0.4716, 0.0028], ["La", 0.7068, 0.1433, 0.6237], ["Ta", 0.0785, 0.8022, 0.8293], ["O", 0.0673, 0.3949, 0.653], ["O", 0.6057, 0.9639, 0.8611], ["La", 0.1217, 0.4764, 0.5851], ["La", 0.3863, 0.9372, 0.8504], ["O", 0.1087, 0.6743, 0.551], ["O", 0.6292, 0.1212, 0.9898], ["O", 0.6659, 0.6324, 0.6225], ["O", 0.6244, 0.4613, 0.5222], ["La", 0.6197, 0.1054, 0.9118], ["O", 0.4352, 0.4432, 0.6205], ["O", 0.9759, 0.7882, 0.9583], ["O", 0.6591, 0.2308, 0.5616], ["O", 0.7925, 0.9902, 0.9543], ["O", 0.862, 0.1688, 0.5132], ["O", 0.3672, 0.8782, 0.4265], ["O", 0.0455, 0.985, 0.839], ["O", 0.8795, 0.3621, 0.9922], ["Ta", 0.0104, 0.1618, 0.8329], ["O", 0.3844, 0.1545, 0.5314], ["O", 0.835, 0.0985, 0.8687], ["O", 0.8422, 0.2529, 0.6623], ["O", 0.1419, 0.4288, 0.77], ["La", 0.4242, 0.2822, 0.6752], ["O", 0.2236, 0.011, 0.632], ["O", 0.5127, 0.0283, 0.4581], ["La", 0.3247, 0.3492, 0.8095], ["La", 0.8247, 0.6764, 0.9158], ["La", 0.5925, 0.4659, 0.7454], ["La", 0.3702, 0.7324, 0.7566], ["O", 0.2175, 0.2414, 0.455], ["O", 0.2434, 0.3756, 0.873], ["La", 0.7067, 0.2657, 0.8238], ["O", 0.4897, 0.906, 0.7302], ["La", 0.2616, 0.2311, 0.9252], ["O", 0.3891, 0.0659, 0.7896], ["La", 0.0056, 0.9776, 0.917], ["O", 0.9013, 0.8642, 0.5377], ["O", 0.6573, 0.5999, 0.8776], ["O", 0.2198, 0.8276, 0.7083], ["O", 0.0594, 0.984, 0.4626], ["O", 0.1803, 0.8065, 0.8787], ["Ta", 0.3076, 0.0738, 0.5828], ["La", 0.0026, 0.0507, 0.543], ["O", 0.4039, 0.1129, 0.89], ["O", 0.0195, 0.5537, 0.453], ["O", 0.1528, 0.1912, 0.8031], ["O", 0.9705, 0.5294, 0.9051], ["La", 0.8507, 0.4777, 0.6594], ["O", 0.0947, 0.6257, 0.8301], ["O", 0.2261, 0.7115, 0.4614], ["O", 0.7384, 0.5094, 0.9569], ["O", 0.8998, 0.1087, 0.7896], ["O", 0.04, 0.2188, 0.9628], ["La", 0.8133, 0.1579, 0.7274], ["La", 0.9025, 0.3333, 0.9125], ["O", 0.2183, 0.8553, 0.7968], ["La", 0.1808, 0.0424, 0.7491], ["O", 0.4185, 0.5442, 0.7847], ["O", 0.9244, 0.3258, 0.8363], ["O", 0.5465, 0.4021, 0.8279], ["La", 0.205, 0.4669, 0.4818], ["La", 0.0477, 0.1502, 0.6472], ["O", 0.7022, 0.7217, 0.4519], ["O", 0.1578, 0.1807, 0.5813], ["O", 0.2054, 0.0159, 0.9543], ["La", 0.8403, 0.3843, 0.5262], ["O", 0.351, 0.0915, 0.7059], ["La", 0.0067, 0.7446, 0.4925], ["O", 0.5371, 0.6828, 0.9601], ["La", 0.3348, 0.7465, 0.5564], ["La", 0.5332, 0.4838, 0.9271], ["O", 0.9895, 0.0056, 0.7041], ["La", 0.784, 0.9359, 0.8238], ["Ta", 0.5014, 0.0769, 0.7447], ["O", 0.8679, 0.3823, 0.4306], ["O", 0.8918, 0.0647, 0.6051], ["Ta", 0.5414, 0.5953, 0.8328], ["O", 0.4816, 0.7579, 0.8193], ["O", 0.7812, 0.3518, 0.7604], ["O", 0.3828, 0.8681, 0.9823], ["O", 0.6132, 0.4369, 0.6738], ["O", 0.4949, 0.6448, 0.699], ["O", 0.6079, 0.1188, 0.6912], ["O", 0.6551, 0.0816, 0.7755], ["La", 0.1936, 0.5812, 0.8949], ["O", 0.3974, 0.6934, 0.6219], ["O", 0.4146, 0.9304, 0.5898], ["Ta", 0.6361, 0.6168, 0.4965], ["O", 0.3078, 0.4966, 0.5399], ["O", 0.9159, 0.8095, 0.8673], ["O", 0.0571, 0.3991, 0.5254], ["O", 0.6772, 0.597, 0.7935], ["O", 0.2905, 0.4646, 0.9566], ["O", 0.8958, 0.4867, 0.5895], ["Ta", 0.519, 0.5804, 0.6462], ["La", 0.0088, 0.7882, 0.7066], ["O", 0.3736, 0.3859, 0.4249], ["O", 0.1347, 0.6244, 0.9837], ["O", 0.926, 0.6931, 0.6498], ["O", 0.529, 0.5479, 0.4532], ["O", 0.067, 0.1765, 0.8883], ["O", 0.8058, 0.6189, 0.5162], ["O", 0.1142, 0.2361, 0.7139], ["O", 0.6889, 0.2418, 0.4564], ["O", 0.9873, 0.5281, 0.7185], ["O", 0.225, 0.9609, 0.5388], ["La", 0.2885, 0.0517, 0.479], ["O", 0.8795, 0.8645, 0.4293], ["La", 0.6693, 0.0992, 0.505], ["La", 0.3771, 0.8938, 0.6635], ["La", 0.9534, 0.5066, 0.7915], ["O", 0.4831, 0.2686, 0.747], ["O", 0.6927, 0.3015, 0.8969], ["O", 0.4128, 0.5727, 0.8756], ["Ta", 0.1281, 0.4083, 0.7112], ["La", 0.8461, 0.709, 0.5857], ["O", 0.4233, 0.1806, 0.6114], ["La", 0.4683, 0.3477, 0.5581], ["O", 0.9661, 0.7883, 0.7808], ["O", 0.5389, 0.7175, 0.5271], ["O", 0.2885, 0.4437, 0.6986], ["O", 0.4772, 0.2737, 0.9576]]}, "definitions": "The barrier for holes is the channel's valence edge less the insulator's, and that for electrons is the insulator's conduction edge less the channel's. By our own rule, the glass's valence edge passes over one filled level for every 20 anions, which in oxides usually puts it 0.2 to 0.7 eV under the highest, and with nitrogen can put it further. Its conduction edge passes over up to as many empty levels that are spread over fewer than ten atoms.", "run_times": ["r²SCAN and HSE06 on the channel's crystal in our DFT code (8 atoms): 26 s on 16 vCPUs (Intel Xeon).", "melt, quench and vibrations of the glass with PET-MAD, 6 runs (92 atoms): 777 to 932 s each on 4 vCPUs (Intel Xeon).", "r²SCAN relaxation of the glass in our DFT code, 6 runs (92 atoms): 192 to 1,017 s each on 16 vCPUs (AMD EPYC, Intel Xeon).", "levels of the glass in our DFT code, once with HSE06 and twice with dielectric-dependent PBE0, 6 runs (92 atoms): 218 to 322 s each on 16 vCPUs (AMD EPYC).", "melt and quench of the insulator on the channel with PET-MAD, 10 runs (212 atoms): 1,022 to 1,381 s each on 16 vCPUs (AMD EPYC).", "r²SCAN relaxation of the stack in our DFT code, 10 runs (212 atoms): 130 to 277 s each on 16 vCPUs (AMD EPYC, Intel Xeon)."]}